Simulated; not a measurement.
{"formula": "Ca3PdAu2Sn3", "space_group": "P-62m", "property": "orbital make-up of the electronic states", "method": {"name": "r²SCAN, with Löwdin's projections of the states", "program": "our DFT code", "known_error": "In our tests on 61 crystals, our DFT code and VASP agreed within 0.05 eV on a centre and 1 point on a share nine times in ten, but another choice of orbitals often changes a share by 10 to 60% of itself, and typically moves a centre by 0.1 eV, or by 0.3 for an early metal's d and 0.7 for a metal's p."}, "notes": ["Our DFT code projects the states on free atoms' orbitals, made orthogonal by Löwdin's method, and our own script averages over energy, so counts and shares are approximate.", "A shell's centre is the mean energy of the middle 80% of its filled states, over all its element's atoms, and its marks are the means around their 10% and 90% points. Its count includes its share of the bonds, so a formally empty shell has one too.", "Energies are from the Fermi level, and states are counted down to −12 eV, or −17 for Sn 5s and Sn 5p. A shell may have gaps between its marks, so its centre is a mean and needn't be a level. Weight in a distant band can pull a mark far out, and the centre too.", "Densities of states are of both spins, and are converged to about 5%, except beside narrow peaks and in dips. Those at the Fermi level are averaged over about 0.1 eV, so beside a steep edge they take in its tail.", "The rest of the states lies in shells that aren't named, such as most elements' outer s, or in no orbital, as between the atoms. Most metals' empty p shells aren't projected on, so their neighbours' counts and shares take in part of that weight.", "The empty d shell of Ca is projected on for the shares, and not for the counts.", "The d shell of Ca is wide enough to take in part of the neighbours' states, so its weight at the Fermi level can be too high.", "These states are calculated without spin–orbit coupling, which would split Au 5d and Sn 5p."], "structure": {"cell": {"a": 7.598, "c": 4.171}, "sites": [["Ca", "3f", 0.4073, 0, 0], ["Pd", "1a", 0, 0, 0], ["Au", "2d", "1/3", "2/3", 0.5], ["Sn", "3g", 0.7525, 0, 0.5]], "relaxed_in": "r²SCAN", "starting_structure": "a calculated one, made by putting other elements into a structure from the Materials Project or the Crystallography Open Database and relaxing it with the learned potential PET-OMat"}, "values": {"filled_shells": {"Pd 4d": {"electrons_per_atom": 9.4, "centre_eV": -3.44, "lower_mark_eV": -4.7, "upper_mark_eV": -2.2}, "Au 5d": {"electrons_per_atom": 9.8, "centre_eV": -4.92, "lower_mark_eV": -5.3, "upper_mark_eV": -4.2}, "Sn 5s": {"electrons_per_atom": 1.6, "centre_eV": -7.3, "lower_mark_eV": -9.4, "upper_mark_eV": -2.3}, "Sn 5p": {"electrons_per_atom": 3.3, "centre_eV": -2.62, "lower_mark_eV": -5.8, "upper_mark_eV": -0.4}}, "states_at_the_fermi_level_per_eV_per_atom": 0.6, "mean_states_per_eV_per_atom_in_ranges_from_the_fermi_level": {"−1.5 to 0 eV": 0.44, "−0.3 to 0 eV": 0.58, "0 to 0.3 eV": 0.47, "0 to 1.5 eV": 0.37}, "shares_at_the_fermi_level_percent": {"Sn 5p": 34, "Ca 3d": 31, "Pd 4d": 5, "Sn 5s": 4, "Au 5d": 3, "the rest": 24}, "states_at_the_fermi_level_per_eV_per_atom_of_its_element": {"Ca 3d": 0.56, "Pd 4d": 0.26, "Au 5d": 0.071, "Sn 5s": 0.07, "Sn 5p": 0.61}}, "ground_state": {"method": "r²SCAN", "program": "our DFT code", "energy_above_hull_meV_per_atom": 21, "magnetic_order": "none"}, "notes_on_the_results": {"notes": ["Within 1.5 eV of the Fermi level the density of states, per eV and atom and averaged over about 0.1 eV, is highest (0.62) at −0.10 eV. It stays above half of that from −2.12 to +0.28 eV, which reaches beyond those 1.5 eV. Within 1.5 eV of the Fermi level it is lowest (0.27) at +0.40 eV."]}, "run_times": {"this_property": ["Our DFT code, r²SCAN single point with density of states, 2 runs (9 atoms, 324 k-points, 1,600-point k-mesh for the density of states): 24 to 25 s each on 16 vCPUs (AMD EPYC).", "Of these, the runs added for the analysis of the shells (methods run: r²SCAN) used 6.4 vCPU-minutes.", "Of these, the runs added for the analysis of the Fermi level (methods run: r²SCAN) used 6.7 vCPU-minutes.", "A calculation may also rest on runs that weren't added for it."]}}